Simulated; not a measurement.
{"formula": "CsHgN", "space_group": "C2/m", "property": "magnetic ground state among collinear orders", "method": {"name": "r²SCAN+rVV10", "program": "dft", "known_error": "On metals with no moment on V to Ni or in an f shell in our tests, it told rightly whether a magnet has a net moment or is an antiferromagnet in 4 of 7, gave moments to 7 of 18 that have no magnetic order, and made weak magnets' moments several times too large. Its competing phases and elements may have used any of our builds. Put on one zero, their energies agreed within 0.13 meV per atom in nine of ten, but about one magnetic run in fifty ended in another state."}, "notes": ["The moments are spins alone, and a site's is that within a sphere whose radius is about 0.4 of its atom's shortest bond.", "The values leave out spin–orbit coupling."], "caution": "Some of these results are doubtful; see the notes after them.", "structure": {"cell": {"a": 8.683, "b": 5.112, "c": 9.137, "beta": 103.92}, "sites": [["Cs", "4i", 0.0743, 0, 0.2916], ["Hg", "4i", 0.3314, 0, 1.0002], ["N", "4i", 0.4337, 0, 0.4689]], "relaxed_in": "r²SCAN+rVV10", "starting_structure": "a calculated one from the Alexandria database"}, "values": {"magnetic_order": "antiferromagnetic", "kind_of_order_is_decided_in_this_method": true, "net_moment_μB_per_formula_unit": 0.0, "site_moments_μB": {"N": [0.09, -0.09]}, "list_of_orders": [{"order": "an opposed order", "energy_meV_per_magnetic_atom": -6.6}, {"order": "the ground state's order (spins opposed in half of the N–N pairs at 4.23 Å and half at 8.81 Å)", "energy_meV_per_magnetic_atom": -4.3}, {"order": "spins opposed in none of the N–N pairs at 4.23 Å and all at 8.81 Å", "energy_meV_per_magnetic_atom": 0.0}, {"order": "parallel spins", "energy_meV_per_magnetic_atom": 0}]}, "ground_state": {"method": "r²SCAN+rVV10", "program": "dft", "energy_above_hull_meV_per_atom": 54}, "notes_on_the_results": {"notes": ["By their coarse meshes of k-points, the list's energies can be several meV off.", "Spins are parallel out to 1.16 Å, and opposed in half of the N–N pairs at 4.23 Å and in half at 5.04 Å. Each spin is spread over several atoms or lies between them. The spin density's absolute value adds up to 0.37 μB per formula unit, and the moments within atomic spheres, without their signs, to 0.10. The state that counts as parallel spins has a net moment of 0.37 μB per formula unit. DFT often gives a metal weak moments that the real one lacks, so this one's may not be real.", "This is the lowest state found from 16 collinear starts. The list's distances and energies, per N, are from rougher runs with fewer k-points, on the structure relaxed from parallel spins. With the two compared states relaxed and with the full k-points, this state lies 5.8 meV per N below parallel spins. Most of the moment lies outside the spheres of the atoms that count as magnetic, so these energies aren't couplings between those atoms' spins. The list leaves out the starts that lost their opposed spins, or that were compared only on other k-points, and some higher states. With the full k-points, the start that is lowest in the list ends 0.3 meV per N above this order, before either is relaxed. On the structure relaxed from parallel spins, this order lies 5.1 meV per N below them with the full k-points, and 4.0 below them with a finer mesh.", "In its magnetic order, a distortion strains the crystal by up to 0.8% and shifts atoms by up to 0.01 Å, which is averaged out in the structure that is given.", "Another opposed order of its spins, which wasn't relaxed, may lie as low, and would have somewhat different moments and bands."]}}